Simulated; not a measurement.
{"material": "P6₃/mmc ZrNi₃(0001) on P6/mmm FeSn(0001)", "family": "joints between two conductors", "design": {"substrate": "FeSn", "film": "ZrNi3", "fit": 1}, "method": "One abrupt interface between two stoichiometric slabs in vacuum, at 0 K, with the film strained to the substrate. Indices are on the axes of each space group's standard setting. Each crystal was relaxed beforehand in r²SCAN+rVV10 in VASP. The learned potential PET-MAD ranked its faces and endings, and with D3 chose the arrangement, and but for magnetic metals and some other magnets set the film's thinning and inner displacements and each slab's far face, which DFT holds as they are. r²SCAN+rVV10 in our DFT code (PAW, 480 eV, dipole correction) relaxed up to 6 Å on each side of the interface, and the same atoms of each slab alone, for up to three pairs of endings. The values are those of the pair with the highest work of separation less the cost of its two cuts, which is the potential's less what the bare slabs gain in DFT.", "check_against_measurements": {"summary": "The works were compared with published values for 30 pairs. The 6 pairs of solid elements, whose values rest on estimated surface energies, were 0.27 J/m² off (root mean square), but the 24 of a metal on a carbide, nitride or boride, mostly measured as liquid drops and then raised by 28% (the median by which the solid metals' calculated surface energies exceed their liquids' measured surface tensions), were 1.3 J/m² too high on average, and their differences hardly beat predicting none (1.15 against 1.26 J/m²). The work functions of 41 faces, nearly all of elements, were 0.31 eV off, and 0.11 eV too low on average. Works between other compounds, and the distance, are unchecked. About a fifth of the library was added after this comparison: most of its magnets, ordered alloys and semimetals, every crystal of over 24 atoms, and those with Pr, Nd or a noble gas.", "properties": {"work of separation": {"bar": "missed, with an error in a change of 1.18 J/m², against a bar of 0.45 and 1.44 for predicting no change", "least_change_taken_as_resolved": "1.45 J/m²"}, "contact potential": {"bar": "missed, with an error in a change of 0.41 eV, against a bar of 0.30 and 0.82 for predicting no change", "least_change_taken_as_resolved": "0.45 eV"}}}, "warnings": ["r²SCAN often makes a magnetic metal's moments too large, as it may FeSn's.", "Nothing tests how far the two crystals would react in time, or whether this interface could be grown. Other faces, endings or oxygen contents can give very different values."], "substrate": {"formula": "FeSn", "space_group": "P6/mmm", "lattice_lengths_A": [5.29, 5.29, 4.48], "face": "(0001)", "cells_in_the_ending": 1, "outer_planes_before_relaxing": "Fe₃Sn, Sn₂ at 2.2 Å", "on_the_relaxed_bare_face": "each element's outermost atom lies at a depth of 0.0 Å for Sn and 0.4 Å for Fe", "bare_work_function_eV": 4.78}, "film": {"formula": "ZrNi3", "space_group": "P6_3/mmc", "lattice_lengths_A": [5.248, 5.248, 4.263], "face": "(0001)", "cells_in_the_ending": 1, "outer_planes_before_relaxing": "ZrNi₃, ZrNi₃ at 2.1 Å", "on_the_relaxed_bare_face": "each element's outermost atom lies at a depth of 0.0 Å for Zr and 0.0 Å for Ni", "note": "The lattice lengths are the unstrained crystal's, and the bare levels the strained film's.", "bare_work_function_eV": 4.71}, "fit": "1 cell of ZrNi₃(0001) on 1 of FeSn(0001), with [2-1-10] along [11-20], in 24.2 Å² and 42 atoms; the film is strained by +0.8% and +0.8% in the plane and −0.6% along its normal", "values": {"work_of_separation_J_per_m2": 3.94, "shortest_distance_across_A": 2.55, "contact_potential_eV": -0.07}, "standard_errors": {}, "definitions": {"work_of_separation_J_per_m2": "The energy to part the interface into two relaxed slabs, with the film still strained.", "shortest_distance_across_A": "The shortest distance between an atom of the substrate and one of the film.", "contact_potential_eV": "The film's work function less the substrate's, on the bare faces that join."}, "search": ["the learned potential PET-MAD, with D3's dispersion, relaxed 32 placings of 3 pairs of endings, and has a work of separation of 4.58 J/m² for this one", "FeSn ends, before relaxing and in one cell of its face, in Fe₃Sn, Sn₂ at 2.2 Å", "ZrNi₃ ends, before relaxing and in one cell of its face, in ZrNi₃, ZrNi₃ at 2.1 Å", "the potential has no spin, and was given Cr in place of Fe", "in the search, magnetic FeSn kept its bulk's structure throughout"], "other_endings": ["in the same DFT with FeSn ending in Sn₂, Fe₃Sn at 2.2 Å, which ranks 1.08 J/m² behind: contact potential +0.15 eV and work of separation 2.98 J/m², with a bare work function of 4.57 eV for FeSn and Ni–Sn nearest across (its joined cell's furthest atom, of Ni, moved 0.08 Å)"], "bonding": "shortest distance across 2.55 Å (Ni–Fe, the film's atom first); contacts within 1.17 times their covalent radii and 0.7 Å of both atoms' shortest: Ni–Fe 28.9 per nm² at 2.55–2.71 Å, Ni–Sn 8.3 per nm² at 2.74–2.75 Å, Zr–Fe 8.3 per nm² at 2.78 Å, Zr–Sn 4.1 per nm² at 3.01 Å", "magnetism": ["bulk FeSn is ferromagnetic, with 2.5 µB on Fe and 2.4 µB for each formula unit, which came lowest from 10 collinear starts in VASP's r²SCAN before it was relaxed, by 7 meV for each magnetic atom; longer and non-collinear orders weren't tried, and the real crystal's may differ", "in our DFT code's spheres, which differ from VASP's, its magnetic atoms nearest the interface have 2.6 to 2.8 µB on Fe, against 2.8 to 2.9 µB on Fe at the bare face; inside the slab they have 2.6 µB on Fe", "with spins started as in the bulk, the joined cell has 22.1 µB, and its parts 21.7"], "moments_of_the_structures_atoms_bohr_magnetons": [-0.05, -0.05, 2.61, 2.6, 2.6, -0.1, -0.06, -0.06, 2.59, 2.57, 2.57, -0.1, -0.06, -0.06, 2.84, 2.61, 2.62, -0.07, -0.0, 0.0, 0.0, 0.0, -0.0, 0.0, 0.0, -0.0, -0.0, 0.01, 0.01, 0.01, -0.0, 0.0, 0.0, 0.02, -0.02, 0.03, 0.03, -0.02, -0.11, 0.14, 0.14, 0.32], "structure": {"cell_A": [[5.29, 0.0, 0.0], [-2.645, 4.581, 0.0], [0.0, 0.0, 38.4]], "symbols": "Sn Sn Fe Fe Fe Sn Sn Sn Fe Fe Fe Sn Sn Sn Fe Fe Fe Sn Zr Ni Ni Ni Zr Ni Ni Ni Zr Ni Ni Ni Zr Ni Ni Ni Zr Ni Ni Ni Zr Ni Ni Ni", "substrate_atoms": 18, "positions_from_the_learned_potential_A": [[-0.0, 3.05, 7.22], [2.64, 1.53, 7.22], [-1.32, 2.29, 9.46], [2.64, -0.0, 9.46], [1.32, 2.29, 9.46], [0.0, 0.0, 9.46], [-0.0, 3.05, 11.7], [2.64, 1.53, 11.7], [-1.32, 2.29, 13.94], [2.64, -0.0, 13.94], [1.32, 2.29, 13.94], [0.0, 0.0, 13.94], [-0.0, 3.05, 16.18], [2.64, 1.53, 16.18], [-1.32, 2.29, 18.42], [2.64, -0.0, 18.42], [1.32, 2.29, 18.42], [0.0, 0.0, 18.42], [1.23, 0.72, 31.18], [3.87, 0.74, 31.16], [2.56, 3.0, 31.16], [-0.11, 3.0, 31.16], [1.23, 3.77, 29.09], [-1.42, 3.68, 29.11], [-0.18, 1.53, 29.11], [2.63, 1.53, 29.11], [1.23, 0.72, 27.0], [3.87, 0.84, 26.98], [2.65, 2.95, 26.99], [-0.2, 2.95, 26.98], [1.23, 3.77, 24.88], [-1.42, 3.67, 24.88], [-0.19, 1.53, 24.88], [2.64, 1.54, 24.88], [1.23, 0.72, 22.77], [3.87, 0.87, 22.76], [2.67, 2.94, 22.76], [-0.22, 2.93, 22.77], [1.2, 3.76, 20.85], [-1.4, 3.7, 20.58], [-0.15, 1.54, 20.58], [2.61, 1.52, 20.52]], "relaxed_positions_A": [[0.0, 3.05, 7.22], [2.64, 1.53, 7.22], [-1.32, 2.29, 9.46], [2.64, 0.0, 9.46], [1.32, 2.29, 9.46], [0.0, 0.0, 9.46], [0.0, 3.05, 11.7], [2.64, 1.53, 11.7], [-1.32, 2.29, 13.94], [2.64, 0.0, 13.94], [1.32, 2.29, 13.94], [0.0, 0.0, 13.94], [-0.0, 3.05, 16.19], [2.64, 1.53, 16.19], [-1.34, 2.28, 18.48], [2.64, -0.01, 18.44], [1.31, 2.29, 18.45], [0.02, 0.01, 18.3], [1.23, 0.72, 31.18], [3.87, 0.74, 31.15], [2.56, 3.0, 31.15], [-0.11, 3.0, 31.15], [1.23, 3.77, 29.09], [-1.42, 3.68, 29.11], [-0.18, 1.53, 29.11], [2.63, 1.53, 29.1], [1.22, 0.72, 26.99], [3.87, 0.84, 26.98], [2.65, 2.95, 26.98], [-0.2, 2.95, 26.98], [1.23, 3.77, 24.89], [-1.42, 3.66, 24.87], [-0.19, 1.53, 24.87], [2.64, 1.53, 24.87], [1.23, 0.72, 22.76], [3.87, 0.85, 22.76], [2.66, 2.94, 22.76], [-0.21, 2.94, 22.76], [1.21, 3.76, 20.8], [-1.41, 3.72, 20.6], [-0.14, 1.51, 20.6], [2.61, 1.51, 20.56]], "largest_force_eV_per_A": 0.05}, "notes_on_the_results": {"warnings": ["Real FeSn is an antiferromagnet, whose ferromagnetic layers alternate in direction."]}, "run_times": ["structure search with the learned potential PET-MAD and D3 (42 atoms): 127 s on 16 vCPUs (AMD EPYC).", "r²SCAN+rVV10 relaxation of a slab in our DFT code, 5 runs (18 to 42 atoms): 70 to 688 s each on 16 vCPUs (AMD EPYC, Intel Xeon).", "r²SCAN+rVV10 single point of a slab in our DFT code, 5 runs (18 to 42 atoms): 93 to 964 s each on 16 vCPUs (AMD EPYC, Intel Xeon)."]}